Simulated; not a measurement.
{"formula": "BiIrTe", "space_group": "P2_1/c", "property": "orbital make-up of the electronic states", "method": {"name": "r²SCAN+rVV10, with Löwdin's projections of the states", "program": "our DFT code", "known_error": "In our tests on 61 crystals, our DFT code and VASP agreed within 0.05 eV on a centre and 1 point on a share nine times in ten, but another choice of orbitals often changes a share by 10 to 60% of itself, and typically moves a centre by 0.1 eV, or by 0.3 for an early metal's d and 0.7 for a metal's p."}, "notes": ["Our DFT code projects the states on free atoms' orbitals, made orthogonal by Löwdin's method, and our own script averages over energy, so counts and shares are approximate.", "A shell's centre is the mean energy of the middle 80% of its filled states, over all its element's atoms, and its marks are the means around their 10% and 90% points. Its count includes its share of the bonds, so a formally empty shell has one too.", "Energies are from the Fermi level, and states are counted down to −12 eV, or −17 for Bi 6s, Bi 6p, Te 5s and Te 5p. A shell may have gaps between its marks, so its centre is a mean and needn't be a level. Weight in a distant band can pull a mark far out, and the centre too.", "Densities of states are of both spins, and are converged to about 5%, except beside narrow peaks and in dips. Those at the Fermi level are averaged over about 0.1 eV, so beside a steep edge they take in its tail.", "The rest of the states lies in shells that aren't named, such as most elements' outer s, or in no orbital, as between the atoms. Most metals' empty p shells aren't projected on, so their neighbours' counts and shares take in part of that weight.", "These states are calculated without spin–orbit coupling, which would split Bi 6p, Ir 5d and Te 5p."], "values": {"filled_shells": {"Bi 6s": {"electrons_per_atom": 1.8, "centre_eV": -11.43, "lower_mark_eV": -13.1, "upper_mark_eV": -7.4}, "Bi 6p": {"electrons_per_atom": 3.1, "centre_eV": -3.55, "lower_mark_eV": -7.3, "upper_mark_eV": -1.2}, "Ir 5d": {"electrons_per_atom": 8.1, "centre_eV": -3.12, "lower_mark_eV": -5.3, "upper_mark_eV": -1.6}, "Te 5s": {"electrons_per_atom": 1.8, "centre_eV": -12.39, "lower_mark_eV": -13.6, "upper_mark_eV": -8.0}, "Te 5p": {"electrons_per_atom": 4.1, "centre_eV": -4.25, "lower_mark_eV": -6.7, "upper_mark_eV": -1.4}}, "states_at_the_fermi_level_per_eV_per_atom": 0.13, "mean_states_per_eV_per_atom_in_ranges_from_the_fermi_level": {"−1.5 to 0 eV": 0.38, "−0.3 to 0 eV": 0.12, "0 to 0.3 eV": 0.13, "0 to 1.5 eV": 0.38}, "shares_at_the_fermi_level_percent": {"Ir 5d": 36, "Te 5p": 25, "Bi 6p": 24, "Te 5s": 5, "Bi 6s": 5, "the rest": 5}, "states_at_the_fermi_level_per_eV_per_atom_of_its_element": {"Bi 6s": 0.019, "Bi 6p": 0.095, "Ir 5d": 0.14, "Te 5s": 0.02, "Te 5p": 0.096}}, "structure": {"cell": {"a": 6.806, "b": 6.533, "c": 6.808, "beta": 105.6}, "sites": [["Bi", "4e", 0.1378, 0.1383, 0.3628], ["Ir", "4e", 0.259, 0.507, 0.253], ["Te", "4e", 0.3582, 0.6296, 0.641]], "relaxed_in": "r²SCAN+rVV10", "starting_structure": "a calculated one from the Alexandria database"}, "ground_state": {"method": "r²SCAN+rVV10", "program": "our DFT code", "energy_above_hull_meV_per_atom": 18, "magnetic_order": "none"}, "notes_on_the_results": {"notes": ["Within 1.5 eV of the Fermi level the density of states, per eV and atom and averaged over about 0.1 eV, is highest (0.89) at −1.40 eV. Within 1.5 eV of the Fermi level it is lowest (0.11) at −0.25 eV.", "The remaining notes are on the crystal's structure and ground state.", "The crystal lies 18 meV per atom above another structure of this formula, one from the Materials Project in space group P2_13.", "Spin–orbit coupling takes the ground state's density of states at the Fermi level from 0.13 to 0.09 per eV per atom."]}, "run_times": {"this_property": ["Our DFT code, r²SCAN+rVV10 single point with density of states (12 atoms, 6×6×6 k-mesh, 10×10×10 k-mesh for the density of states): 42 s on 16 vCPUs (AMD EPYC)."]}}